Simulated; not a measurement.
{"formula": "Y2Ag3MgSe6", "space_group": "C2/m", "property": "plasma frequency and Fermi velocity", "method": {"name": "r²SCAN", "program": "The DFT code and BoltzTraP2 26.3.1", "known_error": "In our tests on 28 metals, its plasma frequencies missed the measured ones by 13% in the median and were mostly too high, most of all in the magnets Fe and FeSn, at 1.7 and 2.6 times the measured."}, "notes": ["BoltzTraP2 interpolated the bands from 614 irreducible k-points. The sums over the Fermi surface are at 300 K, without spin–orbit coupling. The plasma frequency is Drude's, unscreened. All electrons are taken to have one mean free path λ, which isn't calculated. Correlations that make electrons heavier are left out."], "values": {"plasma_frequency_eV": 2.09, "rms_fermi_velocity_1e5_m_per_s": 3.47, "resistivity_times_mean_free_path_1e-16_ohm_m2": 42.1, "lowest_plasma_frequency_eV": 0.86, "highest_plasma_frequency_eV": 2.84, "resistivity_times_mean_free_path_along_best_axis_1e-16_ohm_m2": 25.6, "resistivity_times_mean_free_path_along_worst_axis_1e-16_ohm_m2": 168}, "structure": {"cell": {"a": 18.77, "b": 4.057, "c": 7.649, "beta": 102.73}, "sites": [["Ag", "2a", 0, 0, 0], ["Ag", "4i", 0.3441, 0, 0.6683], ["Y", "4i", 0.3379, 0, 0.1658], ["Mg", "2c", 0, 0, 0.5], ["Se", "4i", 0.1471, 0, 0.5699], ["Se", "4i", 0.1809, 0, 0.1045], ["Se", "4i", 0.4942, 0, 0.2374]], "relaxed_in": "r²SCAN", "starting_structure": "a calculated one from the Alexandria database"}, "ground_state": {"method": "r²SCAN", "program": "dft", "energy_above_hull_meV_per_atom": 85, "magnetic_order": "none"}, "notes_on_the_results": {"notes": ["The plasma frequency is 2.84 eV at 6° from c, 2.08 along b and 0.86 at 6° from the normal to the bc plane, with a root mean square of 2.09. On their own k-mesh, these sums have 0.33 states per eV and atom at the Fermi level.", "The resistivity times λ is 25.6 × 10⁻¹⁶ Ω m² at 6° from c, 38.0 along b and 168 at 6° from the normal to the bc plane, with a harmonic mean of 42.1.", "The remaining notes are on the crystal's structure and ground state.", "The ground state's Fermi level lies about 0.4 eV below a gap of about 1.8 eV, with 1 hole between them for every 12 atoms."]}, "run_times": {"this_property": ["r²SCAN single point with band energies, 5 runs (12 atoms, 200 k-points): from 11 s (bands at 205 k-points) to 47 s (bands at 614 k-points) on 16 vCPUs, summing to 1.8 min.", "BoltzTraP2, band interpolation and Boltzmann transport, 3 runs (12 atoms, 4 bands): from 3 s (85 irreducible k-points) to 3 s (614 irreducible k-points) on 4 vCPUs, summing to 9 s.", "Together these used 29 vCPU-minutes."]}}